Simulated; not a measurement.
{"molecule": "SbMe2(NEt2)", "what": "The cross section and rate for the ionisation of (diethylamido)dimethylantimony by electrons, with its polarisability, in the gas", "formula": "C6H16NSb", "ligands": {"Me": "methyl", "NEt2": "diethylamido"}, "about": "Each species is calculated as one molecule in vacuum, in its lowest form found. Molecules are chosen to fill series, and some have never been made.", "series": ["The ions of MMe2(NEt2), in the gas", "The ions of Sb(NEt2)X2, in the gas", "The ions of SbMe2X, in the gas"], "method": {"structure": "The lowest form found of the neutral, a singlet, from starts that the learned potential OrbMol-v2 proposed. It was relaxed in ωB97X-D3(BJ), in PySCF.", "cross_section": "The binary-encounter-Bethe (BEB) model of Kim and Rudd (Phys. Rev. A 50, 3954), a formula with no fitted constant, on the binding and kinetic energies of Hartree–Fock orbitals from PySCF 2.15.1. Those are in def2-TZVP. The level with the largest share (96%) of the orbital that ωB97X-D3(BJ)'s ion lacks is moved to ωB97M-V's vertical ionisation energy, as is any that lies above that, and the others keep Hartree–Fock's energies, which are often too deep. The rates depend strongly on those levels, so they're rougher than the peak. It's the total over all the ions that a collision gives, but leaves out excitation followed by autoionisation. Orbitals of like energies are listed together. Atoms beyond Ne have that basis uncontracted, and SBKJC core potentials, after Huo and Kim (Chem. Phys. Lett. 319, 576). Ionisation from those cores is left out.", "on_G₀W₀'s_levels": "The same sum, on ωB97X-D3(BJ)'s orbitals in that basis, with their binding energies from PySCF's G₀W₀ (density-fitted, by analytic continuation), and with no level moved. Each estimates a band of the photoelectron spectrum, without spin–orbit coupling, though beyond about 20 eV a real band often breaks up into satellites. Levels that DFT puts deeper than 40 eV only keep DFT's energies, and are marked so. A level's make-up is Löwdin's, in the free atoms' orbitals.", "dipole_and_polarisability": "ωB97M-V without its VV10 term, in PySCF, with all electrons in x2c-TZVPPall and diffuse functions. The polarisability is the electronic part alone, from the dipole in small static fields."}, "checks_against_measurements": ["On 13 measured peak cross sections of main-group molecules (etchants, CO2 and halides of Si, Ga, Ge and Sn), BEB on Hartree–Fock's levels is off by a mean of 1.54 Å² (20.6%), and it misses the limits that were set beforehand (20% in values, 50% in their differences, and 85% of those with the right sign). Its mean signed error is -9.8%, and its largest is 3.71 Å². Its differences between related molecules are 38% off, and 10 of the 11 that are clearly not zero have the right sign. On those 13, BEB on G₀W₀'s levels is off by 22.7%, and misses the limits too. On 7 more (alcohols, oxides of nitrogen and C2H2), which are too few to judge, the two are off by 12.5% and 20.6%, or 16.1% and 19.5% with a rough value for SiMe4.", "The rates, and the cross sections away from the peak, aren't checked.", "On 240 measured photoelectron bands up to 20 eV, of 50 small closed-shell molecules with no metal (matched in order), G₀W₀ is off by a mean of 0.24 eV (1.6%) and at most 1.0 eV, which passes the limit of 3% that was set beforehand. On 58 measured first bands of closed shells, many with heavy atoms, G₀W₀ is off by a mean of 0.15 eV (1.3%) and at most 0.5 eV, which passes the limit of 3% that was set beforehand. Radicals' aren't checked.", "On 16 measured polarisabilities (of hydrides, halides, three metallocenes and OsO4), ωB97M-V is off by a mean of 0.31 Å³ (3.6%), which passes the limit of 6% that was set beforehand, as do its trends. It had no case like this one, so this counts as unchecked."], "vertical_ionisation_energy_eV": {"ωB97M-V": 7.6, "PBE0-D3(BJ)": 7.41, "r²SCAN-D4": 7.32, "B2GP-PLYP-D3(BJ)": 7.58, "CCSD(T)": 7.69}, "Hartree–Fock_orbitals_[binding_eV,kinetic_eV,electrons]": [[8.8, 18.0, 2], [9.1, 43.1, 2, "moved to the ionisation energy"], [11.3, 27.1, 2], [11.8, 33.1, 2], [12.9, 32.1, 2], [13.7, 30.5, 4], [13.9, 30.0, 2], [14.8, 27.1, 6], [15.2, 31.4, 2], [15.3, 25.2, 4], [15.9, 26.3, 2], [16.8, 22.1, 2], [17.2, 27.4, 2], [18.7, 24.4, 2], [21.3, 33.8, 2], [23.1, 35.1, 2], [25.0, 33.0, 2], [25.7, 33.6, 2], [26.2, 33.7, 2], [27.7, 36.2, 2], [32.2, 44.3, 2], [305.4, 435.9, 12], [422.4, 601.9, 2]], "BEB_cross_section_Å²": {"8 eV": 0.081, "10 eV": 0.81, "12 eV": 1.78, "15 eV": 3.84, "20 eV": 9.08, "30 eV": 16.6, "50 eV": 22.6, "70 eV": 23.6, "100 eV": 22.8, "200 eV": 17.7, "500 eV": 10.2, "1000 eV": 6.16}, "its_peak": {"eV": 70, "Å²": 23.6}, "BEB_rate_coefficient_for_Maxwellian_electrons_m³_per_s": {"kT = 2 eV": {"value": 1e-15, "with_the_methods'_highest_and_lowest_ionisation_energies": [9.8e-16, 1.1e-15]}, "kT = 3 eV": {"value": 6.3e-15, "with_the_methods'_highest_and_lowest_ionisation_energies": [6.2e-15, 6.7e-15]}, "kT = 5 eV": {"value": 3.5e-14, "with_the_methods'_highest_and_lowest_ionisation_energies": [3.5e-14, 3.6e-14]}, "kT = 10 eV": {"value": 1.7e-13, "with_the_methods'_highest_and_lowest_ionisation_energies": [1.7e-13, 1.7e-13]}}, "on_G₀W₀'s_levels": {"G₀W₀_levels_[binding_eV,kinetic_eV,electrons,make-up]": [[7.9, 44.9, 2, "67% N 2p"], [8.7, 19.4, 2, "55% Sb 5p"], [10.7, 28.6, 2, "55% C 2p, 21% Sb 5p"], [11.0, 32.1, 2, "42% C 2p, 23% H 1s"], [12.1, 32.4, 2, "48% C 2p, 42% H 1s"], [12.7, 31.8, 2, "54% C 2p, 31% H 1s"], [13.0, 30.8, 4, "60% C 2p, 34% H 1s"], [13.8, 27.8, 6, "60% C 2p, 34% H 1s"], [14.0, 31.8, 2, "60% C 2p, 21% H 1s"], [14.3, 25.7, 4, "60% C 2p, 34% H 1s"], [14.7, 26.6, 2, "62% C 2p, 27% H 1s"], [15.5, 23.1, 2, "56% C 2p, 21% H 1s"], [15.8, 27.4, 2, "56% C 2p, 21% H 1s"], [17.1, 26.3, 2, "40% C 2p"], [18.9, 33.0, 2, "27% H 1s, 23% C 2p"], [20.6, 36.1, 2, "36% C 2s, 32% H 1s"], [21.9, 33.9, 2, "53% C 2s, 40% H 1s"], [22.5, 36.7, 2, "45% C 2s, 31% H 1s"], [22.8, 31.4, 2, "45% C 2s, 29% H 1s"], [24.1, 37.1, 2, "58% C 2s, 26% H 1s"], [27.2, 44.7, 2, "40% N 2s, 30% C 2s"], [279.5, 435.5, 12, "99% C 1s", "DFT's"], [391.4, 601.4, 2, "100% N 1s", "DFT's"]], "BEB_cross_section_Å²": {"8 eV": 0.0127, "10 eV": 0.722, "12 eV": 1.83, "15 eV": 4.61, "20 eV": 10.7, "30 eV": 19.0, "50 eV": 25.3, "70 eV": 26.2, "100 eV": 25.0, "200 eV": 19.3, "500 eV": 11.1, "1000 eV": 6.67}, "its_peak": {"eV": 68, "Å²": 26.2}, "BEB_rate_coefficient_for_Maxwellian_electrons_m³_per_s": {"kT = 2 eV": 1e-15, "kT = 3 eV": 6.9e-15, "kT = 5 eV": 4e-14, "kT = 10 eV": 1.9e-13}, "agreement": "Its first level, at 7.93 eV, is 4% above ωB97M-V's vertical ionisation energy. Its peak is 11% above that on Hartree–Fock's levels, and its rate at kT = 3 eV is 10% above theirs."}, "in_ωB97M-V": {"dipole_moment_D": 0.6, "mean_polarisability_Å³": 19.1}, "atoms_in_ωB97X-D3(BJ)_Å": "Sb 0.000 0.000 0.000; C -0.408 -0.984 1.862; H 0.534 -1.362 2.289; H -0.867 -0.292 2.583; H -1.084 -1.836 1.700; C 0.974 1.663 0.920; H 1.161 2.447 0.172; H 1.937 1.337 1.340; H 0.358 2.079 1.731; C -3.316 -0.926 -0.996; C -2.611 0.386 -1.352; N -1.764 0.928 -0.298; C -2.469 1.602 0.781; C -2.796 3.058 0.448; H -2.577 -1.723 -0.805; H -3.935 -0.818 -0.091; H -3.972 -1.263 -1.816; H -1.990 0.230 -2.252; H -3.362 1.145 -1.636; H -3.399 1.063 1.049; H -1.847 1.579 1.690; H -3.419 3.131 -0.458; H -1.870 3.624 0.264; H -3.345 3.541 1.274", "run_times": ["ωB97X-D3(BJ) relaxations of a neutral species, with its vibrations, and its single points in four functionals and with spin–orbit coupling, and its ions at that structure, its Hartree–Fock orbitals and its dipole in small fields, in PySCF (24 atoms): 1,057 s on 8 vCPUs (Intel Xeon).", "ωB97X-D3(BJ) single points of a neutral and its cation, with the neutral's Hartree–Fock orbitals and G0W0 levels, in PySCF (24 atoms): 318 s on 8 vCPUs (AMD EPYC)."]}